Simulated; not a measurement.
{"subject": "A step of wet etching: the Ge–Si bond of GeH₂(OH)–SiH₃, attacked in water by peracetic acid with HF, as an oxidant, with 3 further water molecules", "context": "The cluster is a free molecule that stands for one site of SiGe, with no lattice to hold it. The etchant is met in mixtures of HF, H₂O₂ and acetic acid. Clusters and etchants are crossed systematically, so this needn't be a workable etch, and one step's rate isn't a film's etch rate.", "cluster_smiles": "[OH][GeH2:1][SiH3:2]", "etchant_smiles": "[OH:3][O:4]C(C)=O.F", "numbered_atoms": "1 is the centre, 2 leaves it, and 3 or an atom like it attacks, and parts from 4. Protons on N, O, S and halogens are free to move, so the names are of the starting forms.", "total_charge": 0, "method": {"search": "A learned potential (OrbMol-v2), with a correction for the solvent that we fitted to DFT, searched at random for the complexes, intermediates and saddles, with protons passing directly or by way of the other molecules. It kept only paths on which the named etchant breaks the named bond, though a water may bind the centre too, and which leave the cluster's other bonds whole. So an attack by another of the molecules, on another bond or on a capping group may be faster. Most of that search ran on a quicker network that we taught to copy the potential, which then refined the lowest. All structures are closed shells, so no path by way of radicals, or of the solid's own electrons and holes, was searched.", "structures_and_vibrations": "B3LYP-D4 in PySCF, in a C-PCM continuum of water with SMD's radii (but at least 2 Å for metals), then converged the lowest candidates, followed each saddle downhill to both its ends by relaxations in short steps, and gave the vibrations, by differences of its forces. Its basis is def2-SVP on H to F, and def2-TZVP on heavier atoms without the main groups' f functions, with diffuse functions on N, chalcogens and halogens. Every structure, vibration and energy here is from DFT or beyond. ", "energies": "Final energies are single points by PySCF, in the def2-TZVPD basis with density fitting, in SMD's continuum of water at 25 °C, with SMD18's radii for Br and I and at least 2 Å for each metal. Elements past Kr have def2's scalar-relativistic core potentials, and there is no other relativity, no spin–orbit coupling and no counterpoise correction. The second continuum is C-PCM, with 1.2 times the van der Waals radii (1.32 Å for H, and at least 2.4 Å for metals) and no surface tensions. The values in a vacuum are on the same structures. There most ions with two or more negative charges don't bind their last electrons, which only the basis holds in. CCSD(T) is a composite estimate of its basis limit in a vacuum, with ωB97M-V's solvation energy added: Hartree–Fock in quadruple zeta, MP2's correlation extrapolated from triple and quadruple zeta (both by PySCF), and Psi4's DLPNO-CCSD(T) less its local MP2 in triple zeta, with its normal cut-offs, but for a tight one on pairs and looser ones on triples. The bases are jun-cc-pV(n+d)Z for H, B to F and Al to Cl, cc-pwCVnZ for the d block, and aug-cc-pwCVnZ less its highest diffuse shell for the heavier p block, with core potentials from Cu on. The d block's outer cores and the heavier p block's d shells are correlated, and other cores are frozen. On 14 small reactions of ours, the local approximation was 0.014 eV (0.6% of their mean size) from canonical CCSD(T) on average, and at most 0.04 eV (3%), and bound every complex a little too weakly.", "charges_and_bond_orders": "Charges, Wiberg's bond orders (both in intrinsic atomic orbitals) and frontier levels are ωB97M-V's in SMD. Atoms are numbered by their lines in that point's own structure, and angles are in degrees.", "free_energies": "A free energy adds to each method's energy the zero-point and thermal terms of a rigid rotor and harmonic oscillator, with Grimme's free-rotor entropy for soft modes, at 1 mol/L. Each state is the lowest arrangement that was found for it, with no symmetry number or entropy of conformers, so values are for one bond. Changes of conformer and of hydrogen bonds, the moves of protons away from an intermediate's centre or within the reactants' and products' complexes, and a metal's uptake of water are all taken to be fast.", "barriers_and_rates": "The barrier is the largest rise in free energy along the path, from the separate reactants, their complex, or any intermediate that is reached before that rise's top. B3LYP-D4, with estimated thermal terms, judges which minima off the path are so reached. But where such a minimum seemed deep enough to raise the barrier, and its way in lay within about 30 kJ/mol of that top, ωB97M-V at 25 °C settles it for all methods. Every method's barrier is along the path that is lowest by ωB97M-V, which needn't be its own lowest. Rates are Eyring's, with no tunnelling or recrossing. The continuum is that of pure water at 25 °C at every temperature, which is a rough stand-in for a hot or concentrated bath, and its own entropy is counted in the energy. Bringing molecules together costs a gas's entropy here, so a barrier from the separate reactants probably grows too fast with temperature, by roughly 15 kJ/mol in 100 K, and these rates give no reliable activation energy."}, "known_errors": "These calculations missed their check against measurements, in every method. On 31 measured rates of molecules in water, ωB97M-V's barriers are 13 kJ/mol (17%) off on average, which is over a hundredfold in rate. It orders 49 of 53 clearly different pairs of molecules' rates rightly, but its differences are about as far off as the measured ones are large. Against 19 etch rates of Si, Ge and their compounds, each taken as one site's barrier, it's 27 kJ/mol (30%) off, and orders only 16 of 21 clear pairs rightly, so it doesn't predict selectivities. Its 22 activation energies are 30 kJ/mol (51%) too low on average. No molecule tested an oxidation, fluoride's attack on Si, or any bond of Si or Ge but Si–O, and nothing tested HfO₂, ZrO₂, a low-k film or any III–V compound but AlN. For bonds of Ge, ωB97M-V rightly makes SiGe slower than Si in TMAH, but with a barrier 40 kJ/mol (46%) too high. That of Ge in H₂O₂ is 57 (83%) too high, which wrongly makes it slower than Si there, though it really etches far faster. In our oxidations by peroxides, ωB97M-V is on average 14 kJ/mol (about 12% of the barrier) above CCSD(T) at 100 highest saddles whose O–O is over 1.7 Å, by up to 49, but on average level with it at 292 shorter ones. So a barrier with a long O–O is probably too high, and its choice between two mechanisms with unlike O–O lengths is unreliable. The products' complex is the lowest oxidised form that was found, which may lie further steps beyond the last saddle. In our own tests, three new searches in place of the one, with an earlier and less thorough way of following them up, moved 102 barriers by 4 kJ/mol (6%) on average, 13 of them by over 10, and by at most 26. Converging and vibrating the structures again in a triple-zeta basis on every atom moved 21 smaller cases' barriers by 1.2 kJ/mol (1.4%) on average, and by at most 4. The forces leave out the grid's response. Adding it, on a finer grid, moved 34 structures' free energies by 0.3 kJ/mol on average (0.4% of a typical barrier), and by at most 3.", "separate_reactants": {"about": "The zero of every level is the cluster alone at 1 mol/L, and the etchant together with its waters at 1 mol/L, each in the continuum. That leaves out the coming together of C₂H₄O₃ and HF from a dilute bath, whose free energy is +7 kJ/mol by ωB97M-V at 1 mol/L, from three waters round each.", "cluster": {"centre": "Ge2", "centre's_charge": 0.67, "centre's_neighbours": [{"atoms": "Ge2–Si3", "group": "SiH₃, which leaves", "length_ang": 2.39, "bond_order": 0.98, "charge": 0.43}, {"atoms": "Ge2–O1", "group": "OH", "length_ang": 1.836, "bond_order": 0.74, "charge": -0.9, "hydrogen_bonds_accepted": 0, "angle_from_the_leaving_atom": 104}, {"atoms": "Ge2–H5", "group": "H", "length_ang": 1.544, "bond_order": 0.93, "charge": -0.11, "angle_from_the_leaving_atom": 114}, {"atoms": "Ge2–H6", "group": "H", "length_ang": 1.544, "bond_order": 0.93, "charge": -0.11, "angle_from_the_leaving_atom": 114}], "highest_filled_eV": -10.157, "lowest_empty_eV": 1.017}, "etchant_with_its_waters": {"molecules": "C₂H₄O₃ + HF + 3 H₂O", "highest_filled_eV": -11.069}}, "mechanism": "oxidation in several steps", "lowest_path_found": [{"point": "the reactants' complex", "molecules": "C₂H₄O₃ + GeSiH₆O + HF + 3 H₂O", "free_energy_at_25_C_kJ_per_mol": {"ωB97M-V": 18.8, "PBE0-D3(BJ)": 11.8, "r²SCAN-D4": 12.7, "LC-ωPBE-D3(BJ)": 16.3, "ωB97M-V in C-PCM": 20.7}, "energy_without_thermal_terms_by_ωB97M-V_kJ_per_mol": -36.4, "centre": "Ge2", "centre's_charge": 0.65, "centre's_neighbours": [{"atoms": "Ge2–Si3", "group": "SiH₃, which leaves", "length_ang": 2.394, "bond_order": 0.97, "charge": 0.43}, {"atoms": "Ge2–O1", "group": "OH", "length_ang": 1.845, "bond_order": 0.7, "charge": -0.8, "hydrogen_bonds_accepted": 2, "angle_from_the_leaving_atom": 107}, {"atoms": "Ge2–H14", "group": "H", "length_ang": 1.537, "bond_order": 0.96, "charge": -0.08, "angle_from_the_leaving_atom": 115}, {"atoms": "Ge2–H15", "group": "H", "length_ang": 1.541, "bond_order": 0.94, "charge": -0.1, "angle_from_the_leaving_atom": 115}]}, {"point": "saddle 1", "what": "Between the two ends of its descents, Si3–O4 forms.", "unstable_mode_per_cm": "74i", "that_mode_mostly_changes": ["Si3–O4"], "free_energy_at_25_C_kJ_per_mol": {"ωB97M-V": 86.3, "PBE0-D3(BJ)": 86.3, "r²SCAN-D4": 82.4, "LC-ωPBE-D3(BJ)": 89.7, "ωB97M-V in C-PCM": 97.5}, "energy_without_thermal_terms_by_ωB97M-V_kJ_per_mol": 30.9, "centre": "Ge2", "centre's_charge": 0.63, "centre's_neighbours": [{"atoms": "Ge2–Si3", "group": "SiH₃(O), which leaves", "length_ang": 2.396, "bond_order": 0.95, "charge": 0.5}, {"atoms": "Ge2–O1", "group": "OH₂", "length_ang": 1.928, "bond_order": 0.57, "charge": -0.68, "hydrogen_bonds_accepted": 0, "angle_from_the_leaving_atom": 109}, {"atoms": "Ge2–H14", "group": "H", "length_ang": 1.536, "bond_order": 0.96, "charge": -0.07, "angle_from_the_leaving_atom": 118}, {"atoms": "Ge2–H15", "group": "H", "length_ang": 1.539, "bond_order": 0.95, "charge": -0.09, "angle_from_the_leaving_atom": 117}], "other_changing_bonds": [{"atoms": "Si3–O4", "length_ang": 2.449, "bond_order": 0.12}]}, {"point": "intermediate 1", "what": "an intermediate with the bond whole", "molecules": "GeSiC₂H₁₀O₄ + HF + 3 H₂O", "free_energy_at_25_C_kJ_per_mol": {"ωB97M-V": 62.3, "PBE0-D3(BJ)": 56.6, "r²SCAN-D4": 48.3, "LC-ωPBE-D3(BJ)": 67.6, "ωB97M-V in C-PCM": 61.8}, "energy_without_thermal_terms_by_ωB97M-V_kJ_per_mol": 9.8, "centre": "Ge2", "centre's_charge": 0.53, "centre's_neighbours": [{"atoms": "Ge2–Si3", "group": "SiH₃(O), which leaves", "length_ang": 2.4, "bond_order": 0.88, "charge": 0.62}, {"atoms": "Ge2–O1", "group": "OH₂", "length_ang": 1.949, "bond_order": 0.53, "charge": -0.69, "hydrogen_bonds_accepted": 0, "angle_from_the_leaving_atom": 123}, {"atoms": "Ge2–H14", "group": "H", "length_ang": 1.543, "bond_order": 0.96, "charge": -0.08, "angle_from_the_leaving_atom": 115}, {"atoms": "Ge2–H15", "group": "H", "length_ang": 1.545, "bond_order": 0.95, "charge": -0.09, "angle_from_the_leaving_atom": 112}]}, {"point": "saddle 2", "what": "Between the two ends of its descents, Ge2–O4 forms, Ge2–Si3 breaks, O4–O5 breaks, H23 moves from O1 to F9, H26 moves from O11 to O12 and H29 moves from O12 to O5.", "unstable_mode_per_cm": "485i", "that_mode_mostly_changes": ["O4–O5", "Ge2–O4"], "free_energy_at_25_C_kJ_per_mol": {"ωB97M-V": 86.4, "PBE0-D3(BJ)": 70.1, "r²SCAN-D4": 41.0, "LC-ωPBE-D3(BJ)": 105.7, "ωB97M-V in C-PCM": 89.8}, "energy_without_thermal_terms_by_ωB97M-V_kJ_per_mol": 25.6, "centre": "Ge2", "centre's_charge": 0.53, "centre's_neighbours": [{"atoms": "Ge2–Si3", "group": "SiH₃(O), which leaves", "length_ang": 2.483, "bond_order": 0.71, "charge": 0.71}, {"atoms": "Ge2–O1", "group": "OH₂", "length_ang": 1.948, "bond_order": 0.54, "charge": -0.69, "hydrogen_bonds_accepted": 0, "angle_from_the_leaving_atom": 127}, {"atoms": "Ge2–O4", "group": "O(O)(Si)", "length_ang": 2.659, "bond_order": 0.16, "charge": -0.55, "hydrogen_bonds_accepted": 1, "angle_from_the_leaving_atom": 41}, {"atoms": "Ge2–H14", "group": "H", "length_ang": 1.546, "bond_order": 0.95, "charge": -0.09, "angle_from_the_leaving_atom": 113}, {"atoms": "Ge2–H15", "group": "H", "length_ang": 1.546, "bond_order": 0.95, "charge": -0.09, "angle_from_the_leaving_atom": 110}], "other_changing_bonds": [{"atoms": "O1–H23", "length_ang": 1.034, "bond_order": 0.64}, {"atoms": "Si3–O4", "length_ang": 1.8, "bond_order": 0.45}, {"atoms": "O4–O5", "length_ang": 1.603, "bond_order": 0.78}, {"atoms": "F9–H23", "length_ang": 1.44, "bond_order": 0.19}]}, {"point": "the products' complex", "molecules": "GeSiH₆O₂ + C₂H₄O₂ + HF + 3 H₂O", "free_energy_at_25_C_kJ_per_mol": {"ωB97M-V": -437.7, "PBE0-D3(BJ)": -422.6, "r²SCAN-D4": -427.9, "LC-ωPBE-D3(BJ)": -434.7, "ωB97M-V in C-PCM": -435.5}, "energy_without_thermal_terms_by_ωB97M-V_kJ_per_mol": -501.7, "centre": "Ge2", "centre's_charge": 1.18, "centre's_neighbours": [{"atoms": "Ge2–Si3", "group": "SiH₃(O), which leaves", "length_ang": 3.194, "bond_order": 0, "charge": 1.02}, {"atoms": "Ge2–O1", "group": "OH", "length_ang": 1.803, "bond_order": 0.76, "charge": -0.83, "hydrogen_bonds_accepted": 1}, {"atoms": "Ge2–O4", "group": "O(Si)", "length_ang": 1.813, "bond_order": 0.69, "charge": -0.97, "hydrogen_bonds_accepted": 1}, {"atoms": "Ge2–H14", "group": "H", "length_ang": 1.526, "bond_order": 0.93, "charge": -0.08}, {"atoms": "Ge2–H15", "group": "H", "length_ang": 1.526, "bond_order": 0.92, "charge": -0.09}]}], "barrier": {"at_25_C_kJ_per_mol": {"ωB97M-V": 86.4, "PBE0-D3(BJ)": 86.3, "r²SCAN-D4": 82.4, "LC-ωPBE-D3(BJ)": 105.7, "ωB97M-V in C-PCM": 97.5}, "range_over_the_methods_kJ_per_mol": 23.3, "that_range_as_percent_of_ωB97M-V's_barrier": 27, "by_ωB97M-V_it_runs": "from the separate reactants to saddle 2", "its_parts_by_ωB97M-V_kJ_per_mol": {"energy_in_a_vacuum": 27.6, "the_continuum": -1.9, "zero_point_energy": 4.8, "thermal_enthalpy": -2.9, "minus_T_times_entropy": 58.9}, "the_same_rise_by_the_structures'_B3LYP-D4_kJ_per_mol": 63.3}, "rates": [{"celsius": 25, "barrier_by_ωB97M-V_kJ_per_mol": 86.4, "log10_of_the_rate_per_second_with_1_mol_per_L_of_etchant_with_its_parts_together": {"ωB97M-V": -2.3, "PBE0-D3(BJ)": -2.3, "r²SCAN-D4": -1.6, "LC-ωPBE-D3(BJ)": -5.7, "ωB97M-V in C-PCM": -4.3}}, {"celsius": 80, "barrier_by_ωB97M-V_kJ_per_mol": 97.4, "log10_of_the_rate_per_second_with_1_mol_per_L_of_etchant_with_its_parts_together": {"ωB97M-V": -1.5, "PBE0-D3(BJ)": -1.4, "r²SCAN-D4": -0.9, "LC-ωPBE-D3(BJ)": -4.4, "ωB97M-V in C-PCM": -3.1}}], "net_reaction": {"about": "That bond's reaction with the neutral reagent, between separate molecules in the continuum with no explicit water, each at 1 mol/L but for water, which is pure. The path's own products may differ from these, as by taking up water. Against eight measured equilibria, ωB97M-V's net reactions are 28 kJ/mol (109%) too favourable for the four in which HF replaces a borate's OH, and 6 (47%) off on average for the rest.", "smiles": "CC(=O)OO + [OH][GeH2][SiH3] >> CC(=O)O + [OH][GeH2][O][SiH3]", "free_energy_at_25_C_kJ_per_mol": {"ωB97M-V": -454.2, "PBE0-D3(BJ)": -430.9, "r²SCAN-D4": -436.2, "LC-ωPBE-D3(BJ)": -448.9, "CCSD(T)": -459.7, "ωB97M-V in C-PCM": -450.5}, "energy_without_thermal_terms_by_ωB97M-V_kJ_per_mol": -461.7}, "other_saddles_or_held_points": {"about": "These are the structures' own B3LYP-D4 energies, with no thermal terms, above the reactants' complex. None is on the paths above.", "list": [{"between": ["the reactants' complex", "an adduct"], "is_a_saddle": true, "energy_kJ_per_mol": 34.0, "changing_bonds_ang": ["O–Ge 2.04", "O–H 1.10", "Ge–O 2.26", "O–H 1.22", "F–H 1.27", "O–H 1.20"]}, {"between": ["the products' complex", "an adduct"], "is_a_saddle": true, "energy_kJ_per_mol": 79.5, "changing_bonds_ang": ["O–Ge 2.12", "Ge–Si 2.51", "Si–O 2.25", "O–O 1.70"]}, {"between": ["the products' complex", "a side reaction's product"], "is_a_saddle": true, "energy_kJ_per_mol": 82.5, "changing_bonds_ang": ["O–Ge 2.20", "Ge–Si 2.51", "Ge–O 3.20", "Si–O 2.28", "O–O 1.71"]}]}, "starts_in_the_search": 7241, "series": ["Ge–SiH₃, with H or OH on the centre, in which what changes is the number of OH groups on the centre", "MH₂(OH)–M′H₃, in which what changes is the elements M and M′", "GeH₂(OH)–SiH₃ with each etchant"], "structures_ang": {"the separate cluster": ["O 0.934 -1.454 -1.025", "Ge 0.444 0.295 -0.756", "Si -0.856 0.219 1.249", "H 1.469 -1.551 -1.828", "H -0.347 0.748 -2.002", "H 1.740 1.126 -0.638", "H -2.026 -0.675 1.054", "H -1.332 1.587 1.578", "H -0.026 -0.295 2.367"], "the reactants' complex": ["O 0.015 -0.543 1.069", "Ge 0.339 -2.125 1.963", "Si 2.667 -2.145 2.518", "O -2.374 0.115 0.325", "O -2.365 -0.527 -0.953", "C -2.102 0.315 -1.976", "C -2.078 -0.429 -3.276", "O -1.895 1.503 -1.835", "F 1.709 2.428 -1.360", "O -0.275 2.990 -0.160", "O 0.117 1.886 2.256", "O 1.369 -0.286 -1.246", "H 0.530 -0.466 0.218", "H -0.609 -2.018 3.168", "H -0.105 -3.258 1.017", "H 3.473 -2.111 1.272", "H 2.983 -0.950 3.341", "H 2.993 -3.375 3.284", "H -1.456 -0.154 0.676", "H -1.021 -0.570 -3.556", "H -2.561 0.185 -4.048", "H -2.562 -1.411 -3.198", "H 0.843 2.699 -0.829", "H -0.161 2.631 0.765", "H -0.973 2.442 -0.585", "H 0.162 0.955 1.917", "H 1.007 2.082 2.587", "H 1.531 0.675 -1.364", "H 0.799 -0.538 -1.990"], "saddle 1": ["O 0.346 2.435 -0.934", "Ge -0.206 1.550 -2.556", "Si -1.864 -0.095 -2.021", "O 0.019 -0.682 -0.570", "O -0.493 -1.783 0.190", "C -0.628 -1.558 1.484", "C -1.198 -2.734 2.216", "O -0.312 -0.499 2.034", "F 2.713 1.863 -0.046", "O -1.026 2.039 1.163", "O 2.278 0.417 1.804", "O 2.465 -1.450 -1.272", "H -0.251 2.285 -0.100", "H 1.162 1.072 -3.064", "H -0.681 2.777 -3.355", "H -2.471 0.021 -0.677", "H -2.976 0.340 -2.942", "H -1.553 -1.462 -2.488", "H 2.525 1.236 0.771", "H -1.396 -3.580 1.546", "H -2.131 -2.418 2.707", "H -0.488 -3.034 3.003", "H 1.281 2.228 -0.648", "H -1.979 2.031 0.983", "H -0.805 1.117 1.433", "H 2.434 0.870 2.648", "H 1.333 0.127 1.822", "H 2.370 -1.937 -2.103", "H 1.532 -1.176 -1.029"], "intermediate 1": ["O 0.254 2.569 -0.531", "Ge 0.050 1.522 -2.162", "Si -0.702 -0.757 -2.161", "O -0.734 -0.616 -0.262", "O -1.233 -1.857 0.311", "C -1.825 -1.686 1.495", "C -2.310 -2.990 2.056", "O -1.942 -0.605 2.049", "F 2.740 2.932 0.087", "O -1.169 1.960 1.493", "O 3.494 0.741 -0.368", "O 1.714 -0.659 0.924", "H -0.296 2.285 0.292", "H 1.468 1.732 -2.732", "H -0.917 2.458 -2.918", "H -2.152 -1.095 -2.190", "H -0.562 -0.512 -3.696", "H 0.249 -1.902 -2.104", "H 3.408 0.566 -1.319", "H -3.373 -2.884 2.318", "H -1.750 -3.193 2.983", "H -2.174 -3.820 1.352", "H 1.200 2.731 -0.250", "H -0.747 2.219 2.327", "H -1.374 0.998 1.589", "H 3.116 1.937 -0.134", "H 2.820 0.141 0.092", "H 1.915 -1.605 0.986", "H 0.832 -0.610 0.473"], "saddle 2": ["O 0.872 2.579 -0.447", "Ge -0.495 2.242 -1.794", "Si -1.622 0.081 -2.269", "O -0.598 -0.231 -0.823", "O -0.781 -1.700 -0.208", "C -1.268 -1.664 1.019", "C -1.428 -3.046 1.598", "O -1.539 -0.639 1.636", "F 3.010 1.567 -1.158", "O 0.301 1.377 1.812", "O 2.045 -0.571 -0.721", "O 2.179 -0.656 1.863", "H 0.649 2.154 0.443", "H 0.280 2.792 -3.013", "H -1.526 3.299 -1.336", "H -2.890 -0.403 -1.653", "H -2.247 1.032 -3.314", "H -1.010 -0.903 -3.201", "H 2.528 0.378 -0.949", "H -1.365 -3.828 0.832", "H -2.392 -3.099 2.125", "H -0.623 -3.193 2.335", "H 1.796 2.214 -0.734", "H -0.459 0.757 1.690", "H 0.077 1.935 2.573", "H 2.139 -0.696 0.287", "H 1.063 -0.426 -0.865", "H 1.547 0.086 2.016", "H 1.756 -1.437 2.254"], "the products' complex": ["O -0.562 1.644 -0.623", "Ge -1.050 0.868 -2.175", "Si -0.720 -2.293 -1.867", "O -0.229 -0.748 -2.191", "O -0.653 -1.132 1.415", "C -1.512 -0.412 1.923", "C -2.425 -0.868 3.024", "O -1.723 0.831 1.537", "F 2.586 1.438 1.921", "O 2.044 2.406 -0.566", "O 2.007 -0.692 1.029", "O 2.458 -0.191 -1.581", "H -1.169 1.095 0.725", "H -2.557 0.644 -2.077", "H -0.460 1.646 -3.347", "H -2.048 -2.290 -1.208", "H -0.814 -3.053 -3.139", "H 0.287 -2.940 -0.994", "H 1.029 -0.814 1.102", "H -2.419 -0.134 3.844", "H -2.122 -1.855 3.391", "H -3.455 -0.916 2.634", "H 0.378 1.965 -0.613", "H 2.328 2.251 0.361", "H 2.301 3.314 -0.784", "H 2.196 -0.603 0.053", "H 2.323 0.480 1.555", "H 1.568 -0.420 -1.925", "H 2.413 0.776 -1.424"]}, "run_times": ["search by a learned potential (OrbMol-v2) plus a model of solvation (29 atoms): 886 s on 32 vCPUs (AMD EPYC).", "convergence of saddles, with the descents to their ends, by B3LYP-D4 in C-PCM water, in PySCF, 4 runs (29 atoms): 428 to 2,279 s each on 8 vCPUs (AMD EPYC, Intel Xeon).", "relaxation of the lowest candidates by B3LYP-D4 in C-PCM water, in PySCF, 6 runs (29 atoms): 122 to 596 s each on 8 vCPUs (AMD EPYC, Intel Xeon).", "vibrations by B3LYP-D4 in C-PCM water, in PySCF, 7 runs (29 atoms): 488 to 947 s each on 32 vCPUs (AMD EPYC, Intel Xeon).", "def2-TZVPD single points in PySCF, in four functionals in SMD water, and in ωB97M-V also in C-PCM and a vacuum, 8 runs (29 atoms): 612 to 910 s each on 8 vCPUs (AMD EPYC, Intel Xeon).", "search by a learned potential (OrbMol-v2) plus a model of solvation, 4 runs (8 to 10 atoms): 22 to 279 s each on 4 vCPUs (AMD EPYC).", "relaxation of the lowest candidates by B3LYP-D4 in C-PCM water, in PySCF, 5 runs (8 to 20 atoms): 30 to 468 s each on 4 vCPUs (AMD EPYC).", "vibrations by B3LYP-D4 in C-PCM water, in PySCF, 4 runs (8 to 10 atoms): 50 to 107 s each on 4 vCPUs (AMD EPYC).", "search by a learned potential (OrbMol-v2) plus a model of solvation (20 atoms): 1,059 s on 16 vCPUs (AMD EPYC).", "vibrations by B3LYP-D4 in C-PCM water, in PySCF (20 atoms): 291 s on 16 vCPUs (AMD EPYC).", "def2-TZVPD single points in PySCF, in four functionals in SMD water, and in ωB97M-V also in C-PCM and a vacuum, 5 runs (8 to 20 atoms): 44 to 372 s each on 4 vCPUs (AMD EPYC)."]}